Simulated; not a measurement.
{"formula": "Y6Al2O", "space_group": "Fm-3m", "property": "surface energy and work function", "of": {"face": "(1 1 0)", "termination": "half a plane of Y, with Y2Al2O at 1.67 Å beneath it as cut"}, "method": {"name": "r²SCAN on a slab", "program": "dft", "known_error": "In our r²SCAN tests on four faces of Fe and Ni, work functions were 0.25 to 1.0 eV too low, and Fe's mean surface energy matched measurement; other magnets' are untested."}, "notes": ["The slab was started in the crystal's magnetic order, and no other was tried at the face.", "The surface stress is rough: in our test on one face of a metal, it went from 0.8 to 1.9 N/m with the mesh and the thickness.", "The cut leaves half of one plane on each side, and a face that ends in a whole plane can have very different values.", "The cut breaks 18.5 Y–Al (3.38 to 3.39 Å) and 18.5 Y–Y (3.41 to 3.42 Å) bonds per nm², for the two new faces together.", "The slab is bare and stoichiometric. A learned potential (PET-OMat) chose its cut and starting positions, from which r²SCAN relaxed it. A reconstruction may have been missed, and no other thickness was tried."], "caution": "The crystal's structure or ground state is in some doubt; see the notes after the results.", "structure": {"cell": {"a": 9.569}, "sites": [["Y", "24e", 0.2476, 0, 0], ["Al", "8c", 0.25, 0.25, 0.25], ["O", "4a", 0, 0, 0]], "relaxed_in": "r²SCAN", "starting_structure": "a calculated one from the Alexandria database", "slab": {"atoms": 72, "thickness_A": 13.5, "surface_cell": {"a": 11.7, "b": 11.76, "gamma": 70.6}}}, "values": {"surface_energy_J_per_m2": 1.28, "work_function_eV": 3.14, "tensile_surface_stress_averaged_over_directions_N_per_m": 1.0, "outer_atoms_move_out_from_slab_middle_A": {"Y": -0.07}}, "ground_state": {"method": "r²SCAN", "program": "dft", "energy_above_hull_meV_per_atom": 77, "magnetic_order": "antiferromagnetic"}, "notes_on_the_results": {"notes": ["Another cut of this face gives 1.22 J/m², as the mean of its two sides.", "The remaining notes are on the crystal's structure and ground state.", "DFT often gives a metal weak moments that the real one lacks, so this one's may not be real.", "In its magnetic order, a distortion strains the crystal by up to 0.4%, which is averaged out in the structure that is given."]}, "run_times": {"this_property": ["The learned potential PET-OMat, first guess at the structure, which DFT may not use (18 atoms): 11 s on 4 vCPUs (Intel Xeon).", "The learned potential PET-OMat, screening and relaxations of candidate slabs, 4 runs: from 33 s (at most 96 atoms, 1 face) to 2.8 min (at most 96 atoms, 6 faces) on 16 vCPUs, summing to 4.6 min.", "r²SCAN relaxation in a fixed cell, 5 runs (spin-polarised, cell with vacuum): from 44 s (18 atoms, 36 k-points, 4 steps) to 10 min (72 atoms, 16 k-points, 8 steps) on 16 vCPUs (AMD EPYC), summing to 31 min.", "r²SCAN single point, 9 runs (spin-polarised): from 52 s (18 atoms, 64 k-points, cell with vacuum) to 7.6 min (72 atoms, 25 k-points, cell with vacuum) on 16 vCPUs (AMD EPYC), summing to 33 min.", "Together these used 18 vCPU-hours.", "These runs were for 5 cuts of its faces together."]}}